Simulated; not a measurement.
{"formula": "RbK2GdTa2O8", "space_group": "P-3m1", "property": "band gap", "method": {"name": "HSE06, without phonons or spin–orbit coupling, but for the values that name the coupling", "program": "dft", "known_error": "In our tests on 35 oxides of early transition metals to which it gave over 4 eV, HSE06's gap was always wider than the measured one, mostly an edge of absorption, by 1.0 eV on average."}, "notes": ["The least direct gap is taken within one spin.", "That is with the moments along c, and is only an estimate, since a magnet's band edges may be other states in the two methods.", "The remaining notes are on the crystal's structure and ground state.", "r²SCAN can choose the wrong magnetic order, or give one to a crystal that really has none."], "caution": "The crystal's structure or ground state is in some doubt; see the notes after the results.", "structure": {"cell": {"a": 6.171, "c": 7.725}, "sites": [["Rb", "1a", 0, 0, 0], ["K", "2d", "1/3", "2/3", 0.3271], ["Gd", "1b", 0, 0, 0.5], ["Ta", "2d", "1/3", "2/3", 0.7696], ["O", "2d", "1/3", "2/3", 0.0032], ["O", "6i", 0.1714, 0.8286, 0.6785]], "relaxed_in": "r²SCAN", "starting_structure": "a calculated one from the Open Quantum Materials Database"}, "values": {"band_gap_eV": 5.8, "gap_type": "indirect", "valence_top_at": "M", "conduction_bottom_at": "Γ", "least_direct_gap_eV": 5.84, "least_direct_gap_at": "Γ", "band_gap_with_spin_orbit_eV": 5.76}, "ground_state": {"method": "r²SCAN", "program": "dft", "energy_above_hull_meV_per_atom": 47, "band_gap_eV": 4.9, "band_gap_with_spin_orbit_eV": 4.86, "magnetic_order": "ferromagnetic", "kind_of_order_is_decided_in_this_method": false}, "notes_on_the_results": {"notes": ["Both edges belong to the majority spin.", "The gap with spin–orbit coupling is HSE06's, less the 0.04 eV that the coupling takes from the gap in r²SCAN on this structure.", "The remaining notes are on the crystal's structure and ground state.", "The magnetic order is undecided, since the lowest states are too close to rank with confidence."]}, "run_times": {"this_property": ["HSE06 single point with band energies (14 atoms, 18 k-points, bands at 3 k-points, spin-polarised): 24 s on 16 vCPUs (Intel Xeon)."]}}